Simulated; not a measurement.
{"material": "amorphous SiO₂/largely crystalline HfO₂ with an oxide layer of Tm, at 10.9×10¹⁴ cations/cm²", "family": "thinner and thicker dipole layers between amorphous silica and largely crystalline hafnia", "design": {"dopant": "Tm", "codopant": null, "share": 50, "cations": 12}, "added_cations_1e14_per_cm2": {"Tm": 10.88}, "method": "Learned potentials made this structure. NEP89 quenched the two films, and PET-MAD relaxed them, and then, with every mass set to 25 u, melted the middle of the stack at 5000 K, held it at 3200 K for 4.5 ps, cooled it to 1400 K in 9 ps and then to 100 K, and relaxed it. r²SCAN in our DFT code at 500 eV (PAW, Γ point, dipole correction) then relaxed it for up to 12 steps, towards 0.12 eV/Å. Atoms tagged 0 stayed where the potentials put them, and those tagged 2 moved as one body. The undoped stacks' and crystalline oxides' values were calculated beforehand in our DFT code, with the same PAW files. A threshold shift is the vacuum step of a blank, which is the same stack with a layer of HfO₂, less this stack's. The learned potential is poor for open 4f shells, so it melted Lu in place of Tm, and only the DFT relaxation tells the two apart. There Tm is trivalent, with its 4f electrons held in the core, so their levels are left out of the gap. The blank's layer has as many cations as this one. What HSE06 adds to the blank is taken from a blank with eight. No cell was tested for whether bonds still join the silica to the hafnia.", "check_against_measurements": "At this dose the method failed its check. With La, Al and Y, mean shifts from the blank were 0.37 V off, where predicting no shift gives 0.29, though the three came out in the measured order. From the stack with no layer, which wasn't the check's zero, they were 0.20 V off. The measured values were interpolated or scaled from other doses, and the other elements and quantities are unchecked at this one. No measured shift was compared for Tm.", "limits": "There is no silicon channel, gate metal or fixed charge, and the layer was put at the interface by hand. The potentials have no explicit long-range electrostatics. PET-MAD's energies favour large dipoles more than r²SCAN's do, so it probably exaggerates differences between layers. The slab's free faces can set its gap. The melt's height is fixed by an assumed volume for each oxide, which the added thickness mostly repeats.", "note": "This is one small glass. Its step scatters from glass to glass by 0.6 to 1.2 V, depending on the layer, so only the mean of many is a prediction. A state's shares are as our DFT code divides it among the atoms, and another division would give other shares.", "caution": "Some of these results are doubtful; see the notes after them.", "zero_of_the_shifts": "The blank only adds HfO₂ to HfO₂, which should shift nothing, yet its vacuum step lies 0.41 ± 0.05 V from that of the stack with no layer, for an unknown cause. So the zero of these shifts is unsure by about that much, and those from the blank were mostly more negative than the measured ones. This layer's mean shift is negative from the blank and positive from the stack with no layer, so the calculation doesn't show which way it moves a threshold.", "threshold_shift_of_all_cells_V": {"mean": -0.392, "standard_error": 0.08, "cells": 128, "mean_from_the_stack_with_no_layer": 0.018}, "r2SCAN": {"vacuum_step_hafnia_less_silica_eV": -1.554, "slab_gap_eV": 3.912, "highest_filled_state_shares": {"O": 0.95, "Si": 0.02, "Hf": 0.0, "Tm": 0.03}, "lowest_empty_state_shares": {"O": 0.4, "Si": 0.0, "Hf": 0.59, "Tm": 0.01}, "threshold_shift_V": -0.384, "largest_force_left_eV_per_angstrom": 0.601, "dopants": {"Tm": {"effective_coordination_number": 5.06, "oxygen_bond_angstrom": 2.207, "share_of_its_oxygens_on_Si": 0.34, "share_of_its_oxygens_on_Hf": 0.61}}, "Si_O_Si_bridges": 42, "oxygens_on_one_Si": 12, "O_O_bonds": 0}, "structure_from_the_learned_potentials": {"cell_angstrom": [10.5, 10.5, 30.0], "elements": "O O Si O O O O Si O O O Si O O O Si O Si Si O O O O O O O Si O Si Si O O O Si O O Si O Si O Si O O O O Si O O Si O Si O O O O Si O O Si O O Si Si O O Si Si O Si Si O O O Hf O Hf O Hf Hf Hf Hf Hf O O O O O Hf O O O O O O O Hf O Hf O Hf O Hf O O Hf O Hf O Hf O O O Hf O O O O Hf O O O O O Hf O Hf Hf O O O Hf O Hf O O O O Hf O Hf O O O O O O O Tm Tm O O O O Tm Tm O O O O Tm O O Tm Tm O O Tm O O Tm Tm Tm Tm O", "tags": "011101100111100111110100110110010101000001100110000011000111101100001101111222121222221211121211222122211122121111222122121211211211111122222121111111111111111111111111111111", "positions_angstrom": [[8.967, 6.445, 8.118], [0.241, 9.221, 15.154], [2.906, 0.966, 12.622], [5.08, 6.65, 9.73], [9.405, 0.626, 8.004], [8.74, 6.86, 12.803], [9.466, 4.78, 10.281], [9.169, 3.607, 6.249], [5.308, 5.463, 5.29], [5.686, 6.968, 16.724], [7.659, 9.065, 12.344], [7.564, 7.469, 11.864], [3.807, 8.001, 11.501], [7.286, 8.563, 7.881], [1.901, 3.538, 7.53], [0.057, 1.132, 11.81], [8.244, 0.17, 10.315], [2.02, 4.348, 8.923], [9.568, 10.379, 9.418], [2.776, 9.55, 9.676], [4.008, 9.13, 7.37], [3.606, 4.684, 9.048], [6.119, 5.39, 7.722], [0.86, 5.498, 8.791], [5.761, 10.348, 11.02], [7.286, 1.212, 12.644], [3.455, 10.267, 8.366], [7.697, 3.821, 12.661], [2.494, 8.854, 11.145], [6.698, 5.622, 6.171], [3.082, 10.198, 5.208], [0.294, 0.338, 10.395], [2.336, 0.606, 7.542], [7.27, 10.441, 11.577], [7.866, 4.524, 5.824], [9.846, 0.207, 12.927], [9.377, 0.523, 6.377], [7.292, 7.122, 5.815], [1.704, 3.716, 5.928], [3.676, 7.601, 5.075], [1.979, 0.696, 5.947], [1.107, 8.103, 11.439], [3.84, 5.444, 11.876], [3.804, 6.419, 7.254], [4.608, 0.813, 8.888], [4.336, 6.212, 16.114], [6.101, 2.412, 10.675], [8.884, 2.026, 5.924], [8.414, 7.812, 8.792], [9.402, 3.874, 7.834], [4.685, 5.792, 8.446], [0.396, 0.261, 5.799], [1.443, 3.58, 10.25], [3.098, 6.638, 17.118], [2.661, 4.949, 5.365], [9.754, 5.168, 8.739], [0.123, 4.007, 5.566], [9.808, 2.499, 11.411], [6.574, 2.768, 12.245], [1.426, 1.724, 12.549], [7.846, 7.46, 10.267], [7.172, 8.71, 6.247], [0.072, 3.909, 11.123], [3.734, 1.478, 11.343], [8.358, 9.813, 5.878], [4.127, 9.036, 5.754], [3.829, 6.07, 5.672], [2.122, 2.226, 5.371], [4.684, 6.664, 11.326], [5.035, 1.189, 10.422], [5.762, 9.239, 5.581], [9.672, 8.809, 9.039], [0.473, 4.456, 21.282], [6.827, 1.341, 17.178], [3.168, 9.882, 18.816], [3.817, 9.417, 23.391], [0.315, 5.536, 24.87], [2.064, 1.581, 24.494], [3.139, 0.342, 17.116], [7.312, 4.173, 23.401], [5.691, 6.435, 20.868], [2.065, 6.833, 24.499], [9.055, 5.583, 22.919], [7.317, 7.981, 24.925], [9.053, 0.333, 22.907], [0.315, 7.979, 24.921], [3.958, 3.991, 21.211], [0.314, 4.17, 23.396], [7.697, 6.894, 20.867], [3.095, 9.28, 16.036], [7.528, 9.632, 21.182], [5.568, 8.303, 23.11], [3.83, 9.717, 21.337], [2.064, 5.582, 22.915], [3.748, 6.894, 21.078], [10.415, 1.955, 18.341], [7.312, 2.728, 24.923], [7.314, 9.419, 23.391], [9.061, 3.057, 23.107], [9.002, 5.086, 20.69], [9.064, 8.303, 23.107], [0.313, 9.418, 23.392], [7.309, 0.286, 24.865], [4.478, 1.64, 20.038], [8.991, 8.389, 20.319], [10.189, 6.821, 20.654], [9.06, 1.582, 24.493], [5.563, 3.056, 23.109], [2.018, 10.199, 20.589], [5.566, 5.585, 22.917], [6.926, 1.598, 20.838], [1.358, 1.225, 16.826], [5.698, 3.231, 20.234], [8.524, 8.144, 18.391], [3.816, 0.283, 24.864], [2.066, 3.054, 23.104], [0.315, 2.726, 24.916], [8.81, 0.96, 20.893], [5.562, 0.334, 22.905], [3.815, 7.978, 24.921], [8.631, 5.216, 18.766], [2.065, 8.303, 23.107], [7.198, 4.3, 21.301], [5.566, 6.832, 24.503], [4.752, 1.387, 16.689], [1.781, 7.799, 15.71], [5.562, 1.579, 24.494], [1.727, 8.287, 20.062], [0.461, 7.541, 17.189], [0.306, 0.286, 24.864], [5.542, 0.006, 20.5], [2.588, 3.834, 14.754], [1.687, 6.511, 21.072], [4.966, 4.699, 16.15], [0.672, 3.732, 18.093], [1.454, 1.46, 19.725], [7.311, 5.536, 24.881], [9.063, 6.834, 24.503], [3.811, 2.726, 24.923], [3.815, 4.17, 23.398], [2.062, 0.331, 22.911], [9.87, 2.881, 14.526], [3.814, 5.536, 24.873], [6.61, 2.979, 18.338], [5.256, 2.99, 13.082], [8.641, 5.249, 15.993], [5.613, 5.205, 19.325], [6.601, 8.584, 17.71], [2.387, 5.409, 13.344], [2.169, 5.593, 19.47], [9.393, 2.645, 20.025], [3.572, 6.657, 14.747], [6.194, 10.476, 18.586], [8.534, 1.316, 14.559], [2.114, 3.563, 20.123], [6.109, 6.849, 12.124], [9.423, 0.016, 19.197], [0.904, 6.809, 14.186], [2.51, 9.936, 12.389], [9.082, 4.84, 13.838], [0.064, 9.72, 21.313], [3.276, 1.249, 14.165], [10.34, 8.406, 13.105], [4.65, 2.87, 15.0], [7.618, 9.933, 16.283], [5.521, 8.123, 19.598], [3.448, 7.63, 18.982], [6.857, 2.286, 15.414], [0.43, 4.647, 12.51], [10.189, 5.541, 17.42], [9.632, 9.485, 17.007], [6.867, 4.952, 17.367], [1.328, 2.242, 14.819], [9.047, 1.421, 16.919]]}, "structure_after_r2SCAN": {"cell_angstrom": [10.5, 10.5, 30.0], "elements": "O O Si O O O O Si O O O Si O O O Si O Si Si O O O O O O O Si O Si Si O O O Si O O Si O Si O Si O O O O Si O O Si O Si O O O O Si O O Si O O Si Si O O Si Si O Si Si O O O Hf O Hf O Hf Hf Hf Hf Hf O O O O O Hf O O O O O O O Hf O Hf O Hf O Hf O O Hf O Hf O Hf O O O Hf O O O O Hf O O O O O Hf O Hf Hf O O O Hf O Hf O O O O Hf O Hf O O O O O O O Tm Tm O O O O Tm Tm O O O O Tm O O Tm Tm O O Tm O O Tm Tm Tm Tm O", "tags": "011101100111100111110100110110010101000001100110000011000111101100001101111222121222221211121211222122211122121111222122121211211211111122222121111111111111111111111111111111", "positions_angstrom": [[8.967, 6.445, 8.118], [0.788, 9.355, 14.85], [2.847, 0.878, 12.659], [5.12, 6.716, 9.673], [9.405, 0.626, 8.004], [8.861, 6.957, 12.726], [9.462, 4.772, 10.272], [9.169, 3.607, 6.249], [5.308, 5.463, 5.29], [5.954, 7.254, 16.255], [7.583, 9.106, 12.35], [7.616, 7.526, 11.864], [4.037, 8.111, 11.53], [7.286, 8.563, 7.881], [1.901, 3.538, 7.53], [0.043, 1.098, 11.752], [8.263, 0.112, 10.268], [2.028, 4.357, 8.908], [9.589, 10.342, 9.385], [2.806, 9.524, 9.678], [4.008, 9.13, 7.37], [3.609, 4.695, 9.046], [6.119, 5.39, 7.722], [0.86, 5.498, 8.791], [5.761, 10.337, 10.952], [7.28, 1.276, 12.482], [3.455, 10.267, 8.366], [7.63, 3.908, 12.47], [2.637, 8.782, 11.126], [6.698, 5.622, 6.171], [3.082, 10.198, 5.208], [0.326, 0.27, 10.366], [2.336, 0.606, 7.542], [7.258, 10.447, 11.506], [7.866, 4.524, 5.824], [9.813, 0.157, 12.829], [9.377, 0.523, 6.377], [7.292, 7.122, 5.815], [1.704, 3.716, 5.928], [3.676, 7.601, 5.075], [1.979, 0.696, 5.947], [1.371, 7.826, 11.405], [3.916, 5.486, 11.713], [3.804, 6.419, 7.254], [4.608, 0.813, 8.888], [4.614, 6.428, 15.718], [6.051, 2.421, 10.537], [8.884, 2.026, 5.924], [8.414, 7.812, 8.792], [9.402, 3.874, 7.834], [4.685, 5.792, 8.446], [0.396, 0.261, 5.799], [1.454, 3.55, 10.213], [3.386, 6.661, 16.781], [2.661, 4.949, 5.365], [9.754, 5.168, 8.739], [0.123, 4.007, 5.566], [9.809, 2.456, 11.313], [6.537, 2.82, 12.087], [1.401, 1.68, 12.522], [7.859, 7.511, 10.267], [7.172, 8.71, 6.247], [0.072, 3.865, 11.055], [3.716, 1.34, 11.392], [8.358, 9.813, 5.878], [4.127, 9.036, 5.754], [3.829, 6.07, 5.672], [2.122, 2.226, 5.371], [4.81, 6.709, 11.281], [5.007, 1.175, 10.412], [5.762, 9.239, 5.581], [9.708, 8.779, 9.001], [0.465, 4.776, 20.866], [6.8, 1.88, 16.998], [3.18, 10.444, 18.474], [3.798, 9.822, 22.962], [0.296, 5.941, 24.442], [2.045, 1.985, 24.066], [3.104, 0.569, 16.637], [7.294, 4.578, 22.972], [5.668, 6.931, 20.383], [2.046, 7.238, 24.07], [9.036, 5.988, 22.491], [7.298, 8.386, 24.497], [9.034, 0.737, 22.479], [0.296, 8.384, 24.493], [3.914, 4.438, 20.773], [0.296, 4.575, 22.968], [7.695, 7.268, 20.431], [3.561, 9.228, 16.187], [7.505, 10.004, 20.759], [5.549, 8.708, 22.682], [3.842, 10.078, 20.918], [2.045, 5.987, 22.487], [3.691, 7.279, 20.426], [10.324, 2.226, 17.993], [7.293, 3.133, 24.495], [7.295, 9.824, 22.963], [9.042, 3.462, 22.679], [9.037, 5.469, 20.345], [9.045, 8.708, 22.679], [0.295, 9.823, 22.964], [7.29, 0.691, 24.437], [4.48, 2.066, 19.657], [9.008, 8.745, 19.951], [10.204, 7.242, 20.438], [9.042, 1.987, 24.065], [5.544, 3.461, 22.681], [2.0, 10.576, 20.218], [5.547, 5.99, 22.489], [6.915, 1.958, 20.36], [1.054, 1.049, 16.571], [5.691, 3.669, 19.893], [8.71, 8.411, 17.998], [3.797, 0.688, 24.436], [2.047, 3.458, 22.676], [0.296, 3.131, 24.488], [8.793, 1.295, 20.481], [5.543, 0.738, 22.477], [3.796, 8.382, 24.493], [8.91, 5.559, 18.408], [2.046, 8.708, 22.678], [7.248, 4.636, 20.901], [5.547, 7.237, 24.075], [4.539, 1.86, 16.607], [2.138, 7.915, 15.386], [5.544, 1.984, 24.066], [1.697, 8.693, 19.564], [0.885, 7.806, 16.945], [0.288, 0.69, 24.435], [5.505, 0.403, 20.018], [2.58, 3.986, 14.524], [1.706, 6.876, 20.552], [5.297, 4.953, 15.697], [0.918, 3.794, 17.48], [1.378, 1.827, 19.464], [7.293, 5.941, 24.453], [9.045, 7.238, 24.075], [3.793, 3.13, 24.495], [3.796, 4.574, 22.97], [2.043, 0.735, 22.483], [9.77, 2.893, 14.302], [3.796, 5.94, 24.444], [6.544, 3.507, 17.996], [5.177, 2.984, 12.864], [8.896, 5.483, 15.75], [5.709, 5.638, 18.949], [6.84, 8.972, 17.166], [2.375, 5.521, 13.077], [1.797, 5.899, 18.891], [9.383, 2.98, 19.64], [3.763, 6.863, 14.379], [6.291, 10.799, 18.111], [8.434, 1.264, 14.399], [2.113, 3.862, 19.642], [6.214, 6.794, 12.122], [9.465, 0.344, 18.779], [0.976, 6.802, 14.142], [2.412, 9.842, 12.4], [9.072, 4.881, 13.671], [0.031, 10.098, 20.915], [3.158, 1.193, 14.237], [10.547, 8.427, 12.978], [4.611, 3.108, 14.8], [8.184, 10.14, 15.85], [5.544, 8.532, 19.05], [3.444, 8.192, 18.362], [6.666, 2.228, 15.062], [0.444, 4.608, 12.434], [10.591, 5.775, 17.16], [10.123, 9.613, 16.731], [7.118, 5.405, 17.059], [1.215, 2.462, 14.702], [8.766, 2.154, 16.773]]}, "notes_on_the_results": {"known_limit": "Where our DFT code holds a lanthanide's 4f shell in the core, it uses pslibrary's PAW files with an added f projector. That projector was set by agreement with VASP, so a repeat in VASP isn't wholly independent. "}, "run_times": ["melt and quench of 2 cells with the learned potential PET-MAD, 64 runs (174 atoms): 3,238 to 5,021 s each on 4 vCPUs (AMD EPYC).", "r²SCAN relaxation in our DFT code, 128 runs (174 atoms): 156 to 1,093 s each on 16 vCPUs (AMD EPYC, Intel Xeon).", "HSE06 single point in our DFT code, 4 runs (174 atoms): 609 to 1,750 s each on 16 vCPUs (AMD EPYC, Intel Xeon)."]}